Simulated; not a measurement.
{"formula": "Sc8SiAs3Te4", "space_group": "R-3m", "property": "orbital make-up of the electronic states", "method": {"name": "r²SCAN, with Löwdin's projections of the states", "program": "our DFT code", "known_error": "In our tests on 61 crystals, our DFT code and VASP agreed within 0.05 eV on a centre and 1 point on a share nine times in ten, but another choice of orbitals often changes a share by 10 to 60% of itself, and typically moves a centre by 0.1 eV, or by 0.3 for an early metal's d and 0.7 for a metal's p."}, "notes": ["Our DFT code projects the states on free atoms' orbitals, made orthogonal by Löwdin's method, and our own script averages over energy, so counts and shares are approximate.", "A shell's centre is the mean energy of the middle 80% of its filled states, over all its element's atoms, and its marks are the means around their 10% and 90% points. Its count includes its share of the bonds, so a formally empty shell has one too.", "Energies are from the Fermi level, and states are counted down to −17 eV. A shell may have gaps between its marks, so its centre is a mean and needn't be a level. Weight in a distant band can pull a mark far out, and the centre too.", "Densities of states are of both spins, and are converged to about 5%, except beside narrow peaks and in dips. Those at the Fermi level are averaged over about 0.1 eV, so beside a steep edge they take in its tail.", "The rest of the states lies in shells that aren't named, such as most elements' outer s, or in no orbital, as between the atoms. Most metals' empty p shells aren't projected on, so their neighbours' counts and shares take in part of that weight.", "The d shell of Sc is wide enough to take in part of the neighbours' states, so its weight in the filled states and at the Fermi level can be too high.", "These states are calculated without spin–orbit coupling, which would split Te 5p."], "values": {"filled_shells": {"Sc 3d": {"electrons_per_atom": 1.8, "centre_eV": -2.83, "lower_mark_eV": null, "upper_mark_eV": -0.4}, "Si 3p": {"electrons_per_atom": 3.4, "centre_eV": -2.22, "lower_mark_eV": -4.4, "upper_mark_eV": -1.5}, "As 4s": {"electrons_per_atom": 1.6, "centre_eV": -11.47, "lower_mark_eV": -11.8, "upper_mark_eV": -10.8}, "As 4p": {"electrons_per_atom": 4.1, "centre_eV": -3.38, "lower_mark_eV": -5.0, "upper_mark_eV": -2.3}, "Te 5s": {"electrons_per_atom": 1.7, "centre_eV": -12.34, "lower_mark_eV": -12.9, "upper_mark_eV": -11.2}, "Te 5p": {"electrons_per_atom": 4.7, "centre_eV": -3.95, "lower_mark_eV": -5.4, "upper_mark_eV": -2.4}}, "states_at_the_fermi_level_per_eV_per_atom": 0.42, "mean_states_per_eV_per_atom_in_ranges_from_the_fermi_level": {"−1.5 to 0 eV": 0.17, "−0.3 to 0 eV": 0.34, "0 to 0.3 eV": 0.47, "0 to 1.5 eV": 0.86}, "shares_at_the_fermi_level_percent": {"Sc 3d": 86, "Te 5p": 4, "As 4p": 2, "Si 3p": 1, "the rest": 6}, "states_at_the_fermi_level_per_eV_per_atom_of_its_element": {"Sc 3d": 0.72, "Si 3p": 0.07, "As 4s": 0.003, "As 4p": 0.048, "Te 5s": 0.003, "Te 5p": 0.072}}, "structure": {"cell": {"a": 7.972, "c": 20.023}, "sites": [["Sc", "6c", 0, 0, 0.2618], ["Sc", "18h", 0.1643, 0.8357, 0.0716], ["Si", "3a", 0, 0, 0], ["As", "9e", 0.5, 0, 0], ["Te", "3b", 0, 0, 0.5], ["Te", "9d", 0.5, 0, 0.5]], "relaxed_in": "r²SCAN", "starting_structure": "a calculated one from the Alexandria database"}, "ground_state": {"method": "r²SCAN", "program": "our DFT code", "energy_above_hull_meV_per_atom": 26, "magnetic_order": "none"}, "notes_on_the_results": {"notes": ["Part of Sc 3d lies far down, among the s bands, which pull its lower mark down to −7.3 eV, so that isn't given as a value.", "Within 1.5 eV of the Fermi level the density of states, per eV and atom and averaged over about 0.1 eV, is highest (1.93) at the upper end of that range. Within 1.5 eV of the Fermi level it is lowest (0.066) at −0.90 eV."]}, "run_times": {"this_property": ["Our DFT code, r²SCAN single point with density of states (16 atoms, 6×6×6 k-mesh, 10×10×10 k-mesh for the density of states): 42 s on 16 vCPUs (AMD EPYC)."]}}